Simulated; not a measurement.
{"formula": "TiV", "space_group": "Pm", "property": "plasma frequency and Fermi velocity", "method": {"name": "r²SCAN", "program": "The DFT code and BoltzTraP2 26.3.1", "known_error": "In our tests on 28 metals, its plasma frequencies missed the measured ones by 13% in the median and were mostly too high, most of all in the magnets Fe and FeSn, at 1.7 and 2.6 times the measured."}, "notes": ["BoltzTraP2 interpolated the bands from 1320 irreducible k-points. The sums over the Fermi surface are at 300 K, without spin–orbit coupling. The plasma frequency is Drude's, unscreened. All electrons are taken to have one mean free path λ, which isn't calculated. Correlations that make electrons heavier are left out.", "These are the figures of the magnetic order that is given, and can change much with that order.", "The remaining notes are on the crystal's structure and ground state.", "A non-collinear magnetic order, of which none was calculated, may be lower.", "r²SCAN can give a metal moments that are too large, or that the real one lacks, and can choose the wrong order.", "r²SCAN's large moments on V made several metals' volumes over 5% too large in our tests."], "values": {"plasma_frequency_eV": 1.71, "rms_fermi_velocity_1e5_m_per_s": 1.4, "resistivity_times_mean_free_path_1e-16_ohm_m2": 26.2, "lowest_plasma_frequency_eV": 1.62, "highest_plasma_frequency_eV": 1.76, "resistivity_times_mean_free_path_along_best_axis_1e-16_ohm_m2": 24.4, "resistivity_times_mean_free_path_along_worst_axis_1e-16_ohm_m2": 28.1}, "structure": {"cell": {"a": 5.261, "b": 4.494, "c": 6.879, "beta": 101.66}, "sites": [["Ti", "1a", 0, 0, 0], ["Ti", "1a", 0.1856, 0, 0.42], ["Ti", "1a", 0.5732, 0, 0.1915], ["Ti", "1b", 0.6761, 0.5, 0.9022], ["Ti", "1b", 0.8663, 0.5, 0.3294], ["V", "1a", 0.3814, 0, 0.8015], ["V", "1a", 0.7805, 0, 0.6094], ["V", "1b", 0.0875, 0.5, 0.7145], ["V", "1b", 0.2769, 0.5, 0.1085], ["V", "1b", 0.4684, 0.5, 0.5137]], "relaxed_in": "r²SCAN", "starting_structure": "a calculated one from the Open Quantum Materials Database"}, "ground_state": {"method": "r²SCAN", "program": "dft", "energy_above_hull_meV_per_atom": 34, "magnetic_order": "antiferromagnetic"}, "notes_on_the_results": {"notes": ["The plasma frequency is 1.76 eV normal to the ab plane, 1.75 along a and 1.62 along b, with a root mean square of 1.71. On their own k-mesh, these sums have 0.90 states per eV and atom at the Fermi level.", "The resistivity times λ is 24.4 × 10⁻¹⁶ Ω m² at 3° from [10−1], 26.2 at 19° from [101] and 28.1 along b, with a harmonic mean of 26.2."]}, "run_times": {"this_property": ["r²SCAN single point with band energies, 11 runs (20 atoms, 280 k-points, spin-polarised): from 46 s (bands at 72 k-points) to 5.0 min (bands at 320 k-points) on 16 vCPUs, summing to 34 min.", "BoltzTraP2, band interpolation and Boltzmann transport, 4 runs (20 atoms): from 4 s (32 bands, 72 irreducible k-points) to 13 s (32 bands, 1,320 irreducible k-points) on 4 vCPUs (Intel Xeon), summing to 28 s.", "Together these used 9.1 vCPU-hours."]}}